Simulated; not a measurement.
{"film": "Mo", "face": "Mo(321)", "precursor": "MoOCl4", "co_reactants": ["Al(CH3)3"], "about": "A calculated cycle of thermal atomic layer deposition (ALD), in growth on one face of the film itself, so it says nothing of nucleation on another material. Its values are calculated, and use a measurement only where they say so. The precursor and the process may never have been tried, and volatility wasn't calculated. * marks an adsorbed species, (g) a gas and (s) a solid. Formulas show which atoms are joined, and no multiple bonds.", "caveat": "In rev-vdW-DF2's tests of this slab with Cl, CO and an adatom, a finer k-mesh than the energies' moved an energy of adsorption by up to 0.02 eV (0.9%), a wider cell (where the site was the same) by 0.010 eV (0.5%), and more held layers by 0.007 eV (0.4%), where the percentages are of those energies' mean size.", "series": ["Thermal ALD on Mo(321) with Al(CH3)3, in which the metal's precursor changes", "Thermal ALD on Mo(321) from MoOCl4, in which the co-reactant changes", "Thermal ALD from MoOCl4 and Al(CH3)3, in which the film or its face changes"], "conditions": "MoOCl4 at 10 Pa for 2 s, then Al(CH3)3 at 100 Pa for 10 s, each followed by 5 s in vacuum. Single Al(CH3)3 units are in equilibrium with larger molecules, which are taken to land as such units with no barrier.", "method": {"slab": "The slab was cut from the crystal at rev-vdW-DF2's lattice (a = 3.149 Å), and is 8.2 Å thick, with its lowest 45% of atoms held. It has narrow (110) terraces, between close-packed steps.", "dft": "Plane-wave PAW DFT in our DFT code. Each adsorbed fragment and each step was calculated alone on a slab about 11 to 14 Å wide. Learned potentials proposed poses and paths, and rev-vdW-DF2 gave the structures and the adsorbates' harmonic vibrations. r²SCAN+rVV10, optB88-vdW and RPBE are single points on those. optB88-vdW is close kin to rev-vdW-DF2, so their agreement shows little. RPBE has no dispersion, and can leave a molecule unbound on those structures, which acts as a false barrier to its landing, so its kinetics means little for bulky precursors.", "network": "The steps were listed by rule: the loss of each ligand, the scissions of small fragments, chosen transfers of H and of ligands, and the ways to volatile products. A step outside that list may be faster. A metal complex or silane that any of our cycles doses is taken only in the pose in which it lands, even where a step makes it on the face. Some have a form that is lower by 0.2 to about 2 eV, so such a step can be far too slow. No step here joins C* to C2*, which can matter. The co-reactant by itself runs on all this cycle's steps, which depend on the precursor's ligands, so its own deposit, and whether growth counts as self-limited, can differ greatly between cycles on one face.", "rates": "Harmonic transition-state theory, on the adsorbates' own modes less a saddle's lowest, with those under 50 cm⁻¹ raised to that, and ideal gases with their full entropy. There's no tunnelling, and equivalent paths count once. Diffusion and a molecule's landing in its adsorbed state are assumed to have no barrier. An atom joins or leaves a solid, with no barrier, as a bare adatom. On a flat face a lone one usually lies well above the solid, so the last ligand may leave more easily at a real step or island. A metal atom can also do so with one of the face's O, as at a kink, and in a further run with one halogen. Either can give etching, which may or may not be real. Where DFT's layers of a compound film's own elements, or of Al or Zn, gather into islands, atoms also pass straight between those and the solids, which can speed etching as well as growth, though a step's values are a lone adatom's. Other atoms first have to leave theirs.", "simulation": "Our own mean-field rate equations, with 15 sites a nm² and nothing fitted to measurements, ran from the clean face for up to 100 cycles. Residues can go on building up for thousands, so even a growth that isn't marked as still changing may later fall, or stop. By-products never return, one with a metal, Si or B but no C or H leaves no faster than its vapour pressure in that functional allows (where it isn't also a reactant, and the calculated solids and 100 Pa of O2 can make it up; RPBE's is often many powers of ten above the others', and can give false etching), and the face keeps its structure. In a cycle, residues stay on top and block the face, and a solid that their chemical potentials favour is only noted. The precursor was also run by itself, on the steps that all its cycles on this face share, and once more with its metal's carbides, nitrides, oxides and phosphides free to grow and one atomic layer of the film within reach. Any carbon of its own can also become graphite, with no barrier, in a third such run, and in no other. In those three its own O, and its N except on a nitride, are crowded as its other fragments are. No other solid has a surface of its own, so the model can miss the growth of an oxide that ends a real window. The cycles ended sooner only where they repeated exactly, or were very slow to integrate. Any others are marked as still changing if their deposit varied by over 5% plus 0.005 atoms a nm² in the last 30, unless they swing. A swing's mean can depend on the time steps. Bare foreign adatoms that are under 1e-20 a site name no solid, unless the face also holds islands of them, or bare carbon chains.", "crowding": "A fragment's binding weakens as in DFT's layers of it, or of one with the same two or more atoms other than H, and steeply beyond the densest, which a small cell can make too sharp for a large ligand. Any other, and NH3, is raised by the layer's spreading pressure times its van der Waals footprint, and if it's volatile by at most its binding. Any attraction in DFT's layers is left out, unless single atoms gather into islands. A gas with a calculated vapour pressure counts as volatile above 1e-4 Pa, a sharp switch that can itself start or stop the growth. Only this cycle's own layers lend their curves, so another cycle on this face may crowd the same fragment differently. A molecule that may lie on top of the layer takes almost no room, so one that evaporates slowly can pile up past a layer. A metal complex's saddle is raised as its reactants are, and any other by the mean of its two sides. There are no hydrogen bonds between unlike species, so NH3 and H2O are hindered too much. In 5678 of our rev-vdW-DF2 calculations of a fragment or a saddle in a layer of another, made after this rule was chosen, the mean rise was 0.52 eV, and 0.80 eV by this rule, whose mean error was 0.50 eV (77% of the rises' mean size). 40% of those layers were of O, CO, Cl or F, and 75% on pure metals. A full layer can jam, since a step's products need their whole size in it, which can give a false lack of growth. Growth can be very sensitive to those sizes: making one residue 7% smaller cut one cycle's a hundredfold, and giving fragments that differ only in H their own sizes, in place of one, moved some onsets by over 200 K, in several functionals alike. The model also assumes that H crowds only H, that bare metal atoms crowd only each other, that a co-reactant's own O, N, halogen, Si, B, Al or Zn species crowd only each other (but for O beside a halide or oxide precursor), and that all the rest crowd each other. In DFT's layers those groups do crowd each other. The assumption stands in for a real layer's defects and for reactions on top of it, so the groups' amounts can add up to more than a real face holds. One further run has a single group."}, "checks_against_measurements": ["This model missed our pass mark against published processes (70% of each outcome right, and temperatures within 50 K, better than guessing their median and 75% in order). So did an earlier version, whose cases guided its changes. It ran at its own doses, on flat faces, and is fitted to no case, but wasn't built blind to any. Growth counted, self-limited or not, at any temperature that the paper tried, unless one foreign solid stayed favoured. The figures are rev-vdW-DF2's. Its new cases are too few for a pass. Of 6 processes that grew the metal, it grew it in 3, but all of those are just old cases with one more dose. In 6 that grew an oxide or a nitride, it grew no metal, but nothing else either. For 7 precursors, its temperatures of decomposition were a mean 219 K from the published ones (42% of the absolute temperature; +162 K with its sign), or 120 K (23%; +40 K) if their carbon can become graphite, against 85 K for guessing their median. Many of the published ones are only upper bounds, and one is disputed. On the old cases, which are no test of the changes, it grew the metal in 19 of the 24 that did (RPBE in 4, and rev-vdW-DF2 in 2 if every adsorbate crowds every other), and wrongly in 3 of the 11 that didn't. It was off by 78 K (16%; +58 K) in 18 lowest reported temperatures of growth, against 47 K for guessing, and by 267 K (50%; +255 K) in 8 of decomposition, or 126 K (24%; +37 K) with graphite, against 86 K. Temperatures outside 50 to 650 °C count as those ends, and without graphite 9 of the 15 precursors didn't decompose below 650 °C. Most of the processes that grew the metal burn the ligands of Ru, Rh or Ir, and none confirms the model's growth from a chloride, or of a silicide or an aluminide.", "Against the tabulated enthalpies of 26 whole reactions of 12 precursors (halides, carbonyls and RuO₄), for each molecule of precursor, the mean absolute error was 1.57 eV (47% of the mean size) in rev-vdW-DF2, 1.59 (47%) in r²SCAN+rVV10, 1.94 (57%) in optB88-vdW and 1.76 (52%) in RPBE. Every one was too far uphill in every method, so the methods' spread doesn't show this error. VASP repeated three of them in all but RPBE, and was a further 0.05 to 0.36 eV uphill (2% to 13% of the error). In rev-vdW-DF2, 93 differences between them of over 0.3 eV (5.1 on average) were 15% off, and 95% had the right sign. So rev-vdW-DF2 missed our pass mark (0.5 eV and 15%). For 3 that burn two precursors' ligands, the mean absolute error was 5.53 eV (8.9% of the mean size) in rev-vdW-DF2, 4.46 (7.1%) in r²SCAN+rVV10, 5.67 (9.1%) in optB88-vdW and 4.88 (7.8%) in RPBE. So rev-vdW-DF2 missed our pass mark (the same).", "Against 15 barriers of small molecules on Ru, Rh, Ir and NiAl, derived from measurements (three are those of functionals that match molecular beams, one of them RPBE), the mean absolute error was 0.41 eV (46% of the mean size) in rev-vdW-DF2, 0.50 (55%) in r²SCAN+rVV10, 0.35 (39%) in optB88-vdW and 0.16 (18%) in RPBE. On average rev-vdW-DF2 put the 7 from the gas 0.56 eV (77%) too low, the 5 splittings on the surface 0.29 eV (31%) too low and the 3 recombinations 0.28 eV (22%) too high. In rev-vdW-DF2, 29 differences between them of over 0.2 eV (0.87 on average) were 58% off, and 86% had the right sign. So rev-vdW-DF2 missed our pass mark (0.2 eV and 25%, with differences under 50% off and 85% right in sign). RPBE met it. Trends between faces are barely tested. No measured case had a halogen, a precursor or a large ligand, or was on Mo or a silicide.", "Against 9 binding energies of H, O and small molecules on Ru, Rh and Ir, derived from measurements, the mean absolute error was 0.33 eV (29% of the mean size) in rev-vdW-DF2, 0.49 (43%) in r²SCAN+rVV10, 0.33 (29%) in optB88-vdW and 0.29 (25%) in RPBE. In rev-vdW-DF2, all of them were too strong. RPBE's error is mostly that of NH₃ and two alkanes, which it binds too weakly or not at all. In rev-vdW-DF2, 7 differences between them of over 0.2 eV (0.61 on average) were 25% off, and 100% had the right sign. So rev-vdW-DF2 missed our pass mark (0.2 eV and 25%, with differences under 50% off and 85% right in sign). Trends between faces are barely tested. No measured case had a halogen, a precursor or a large ligand, or was on Mo or a compound."], "this_network": {"fragments": 69, "steps": {"with a saddle": 105, "with no saddle on their lowest proposed path": 14, "with an estimated top": 8, "dropped, since a fragment of theirs falls apart by itself": 4, "left out for want of a value": 1}, "layers": 14, "left_out": ["MoO(CH3)Cl3* → MoOCl3* + CH3*"]}, "how_steps_are_given": "Each functional's list is the reaction energy and the barrier (electronic, in eV), and log10 of the rate constant per second at 200, 300 and 400 °C. All are for the bare face, and count from reactants that lie apart, so crowding changes them. A rate is the constant times each reactant's coverage, and a landing's is for one site at its dose's pressure. The bonds and the prefactor are rev-vdW-DF2's, and the prefactor goes with the electronic barrier at 300 °C. The lists of fastest steps rank only scissions, chosen transfers and desorption, and not additions or most other reverse steps, which may be faster.", "cycle": {"simulation": "rev-vdW-DF2's at 350 °C", "outcome": "self-limited growth", "its last cycle's balance for each Mo atom, to two figures, without traces but with side reactions, which an endless supply of gas can make huge": "89 MoOCl4(g) + 4.9 Al(CH3)3(g) → Mo(s) + 7.5 MoCl4(g) + 78 MoOCl3(g) + 2.8 MoO2Cl2(g) + 2.3 Al(CH3)2Cl(g) + 0.14 Al(CH3)Cl2(g) + 2.5 AlCl3(g) + 39 Cl2(g) + 5.7 CO(g) + 8.5 H2(g) + 4.3 CH3(g)", "doubt": "For its gases to leave at 350 °C, the model's crowding has to weaken their binding: MoOCl3's by at least 3.9 eV, Cl2's by at least 4.5 eV, MoCl4's by at least 3.6 eV, MoO2Cl2's by at least 3.7 eV and AlCl3's by at least 1.3 eV. On a real face they may stay, or react in another way.", "route": "One closed route along that cycle's net flows, for one unit of Mo. Others run beside it, so its net reaction needn't be the balance.", "net": {"reaction": "MoOCl4(g) + 4/3 Al(CH3)3(g) → Mo(s) + 4/3 AlCl3(g) + CO(g) + 3/2 H2(g) + 3 CH3(g)", "electronic energy, and free energy at 200, 300 and 400 °C with each gas at 1 bar, in eV": {"rev-vdW-DF2": [4.24, 0.9, 0.32, -0.26], "r²SCAN+rVV10": [3.72, 0.38, -0.2, -0.78], "optB88-vdW": [4.21, 0.87, 0.29, -0.29], "RPBE": [3.85, 0.51, -0.07, -0.65]}, "agreement": "The functionals disagree on the sign at 300 °C, where they differ by up to 0.52 eV, or 236% of its mean size.", "by_other_methods": {"about": "Enthalpy at 298 K, partly from measurement. The gases and the solid's free atoms are in each method, in Gaussians, with rev-vdW-DF2's vibrations. The atoms condense by their elements' measured enthalpies of sublimation (CRC Handbook, 2000), and a compound forms from its elements in rev-vdW-DF2. It has no spin–orbit coupling, whose lowering of a heavy atom would put deposition further downhill. No rate or simulation uses it. Against the tabulated enthalpies of 12 reductions of gaseous halides and oxides by H₂, the mean absolute error was 0.46 eV (20% of the mean size) in ωB97M-V, 0.55 (23%) in ωB97M(2) and 0.35 (15%) in CCSD(T). So ωB97M-V missed our pass mark (0.5 eV and 15%). On the 26 reactions by which the slabs' methods were checked, the mean absolute error was 0.72 eV (21% of the mean size) in ωB97M-V, 0.85 (25%) in ωB97M(2) and 0.32 (9.4%) in CCSD(T). On the 3 that burn ligands, the mean absolute error was 1.68 eV (2.7% of the mean size) in ωB97M-V, 1.68 (2.7%) in ωB97M(2) and 0.32 (2.1%) in CCSD(T) (on the 1 that gave a value). No scored case had Rh or Ir.", "enthalpy_at_25_°C_eV": {"CCSD(T)": 1.55, "ωB97M-V": 1.49, "ωB97M(2)": 2.33}}}, "doses": [{"dose": "MoOCl4", "sum": "MoOCl4(g) + 4/3 Al* → Mo(s) + 4/3 AlCl3(g) + O*", "steps": [{"step": "MoOCl4(g) → MoOCl4*", "rev-vdW-DF2": [-6.87, 0.0, 3.7, 3.7, 3.6], "r²SCAN+rVV10": [-7.59, 0.0, 3.7, 3.7, 3.6], "optB88-vdW": [-6.79, 0.0, 3.7, 3.7, 3.6], "RPBE": [-4.65, 0.0, 3.7, 3.7, 3.6]}, {"step": "MoOCl4* → MoOCl3* + Cl*, with no saddle by assumption", "note": "Many starts of MoOCl4* fell apart as they relaxed on the learned potential PET-MAD, so the simulation lets it split and rejoin with no saddle, beside any path that has one. DFT didn't test that.", "reaction_energy_eV": {"rev-vdW-DF2": -1.63, "r²SCAN+rVV10": -1.78, "optB88-vdW": -1.64, "RPBE": -1.75}}, {"step": "MoOCl3* → MoOCl2* + Cl*", "note": "Its lowest proposed path had no saddle. Any further barrier is the height of a pose on that path over the lowest one.", "rev-vdW-DF2": [-0.79, 0.04, 12.3, 12.4, 12.5], "r²SCAN+rVV10": [-0.81, 0.02, 12.6, 12.6, 12.6], "optB88-vdW": [-0.77, 0.06, 12.1, 12.2, 12.3], "RPBE": [-0.92, 0.12, 11.5, 11.7, 11.9], "log10_prefactor": 12.8}, {"step": "Al* + Cl* → AlCl*", "times": "4/3", "rev-vdW-DF2": [0.47, 0.54, 6.7, 7.7, 8.4], "r²SCAN+rVV10": [0.5, 0.6, 6.0, 7.2, 7.9], "optB88-vdW": [0.49, 0.55, 6.6, 7.6, 8.3], "RPBE": [0.51, 0.59, 6.2, 7.3, 8.1], "bonds_at_the_saddle": "Al–Cl 3.05 Å", "log10_prefactor": 12.4}, {"step": "AlCl* + Cl* → AlCl2*", "times": "4/3", "rev-vdW-DF2": [0.83, 0.95, 2.7, 4.5, 5.7], "r²SCAN+rVV10": [0.92, 1.02, 2.0, 3.9, 5.2], "optB88-vdW": [0.81, 0.94, 2.8, 4.6, 5.8], "RPBE": [0.88, 0.96, 2.6, 4.4, 5.6], "bonds_at_the_saddle": "Al–Cl 2.46 Å", "log10_prefactor": 12.8}, {"step": "AlCl2* + Cl* → AlCl3*", "times": "4/3", "rev-vdW-DF2": [0.72, 0.85, 3.3, 4.9, 6.0], "r²SCAN+rVV10": [0.76, 0.9, 2.8, 4.5, 5.7], "optB88-vdW": [0.69, 0.85, 3.4, 4.9, 6.0], "RPBE": [0.81, 0.96, 2.1, 3.9, 5.2], "bonds_at_the_saddle": "Al–Cl 2.52 Å", "log10_prefactor": 12.4}, {"step": "AlCl3* → AlCl3(g)", "times": "4/3", "rev-vdW-DF2": [3.52, 3.52, -20.0, -13.7, -9.2], "r²SCAN+rVV10": [3.89, 3.89, -23.9, -16.9, -11.9], "optB88-vdW": [3.44, 3.44, -19.1, -12.9, -8.6], "RPBE": [2.23, 2.23, -6.3, -2.3, 0.4], "log10_prefactor": 17.3}, {"step": "MoO2Cl2* → MoO2Cl* + Cl*, with no saddle by assumption", "note": "Many starts of MoO2Cl2* fell apart as they relaxed on the learned potential PET-MAD, so the simulation lets it split and rejoin with no saddle, beside any path that has one. DFT didn't test that.", "reaction_energy_eV": {"rev-vdW-DF2": -0.67, "r²SCAN+rVV10": -0.67, "optB88-vdW": -0.68, "RPBE": -0.74}}, {"step": "MoO2Cl* → MoO2* + Cl*", "rev-vdW-DF2": [-0.93, 0.18, 10.6, 10.9, 11.2], "r²SCAN+rVV10": [-1.04, 0.1, 11.4, 11.6, 11.7], "optB88-vdW": [-0.92, 0.2, 10.3, 10.7, 11.0], "RPBE": [-1.11, 0.2, 10.4, 10.8, 11.0], "bonds_at_the_saddle": "Mo–Cl 2.86 Å", "log10_prefactor": 12.5}, {"step": "MoO2* → MoO* + O*", "rev-vdW-DF2": [0.12, 0.96, 3.1, 4.9, 6.2], "r²SCAN+rVV10": [0.07, 0.96, 3.2, 4.9, 6.2], "optB88-vdW": [0.12, 0.91, 3.6, 5.3, 6.5], "RPBE": [0.03, 0.9, 3.7, 5.4, 6.6], "bonds_at_the_saddle": "Mo–O 2.34 Å", "log10_prefactor": 13.3}, {"step": "MoO* → Mo(s) + O*, as at a kink, with no saddle by assumption", "reaction_energy_eV": {"rev-vdW-DF2": -0.34, "r²SCAN+rVV10": -0.37, "optB88-vdW": -0.3, "RPBE": -0.28}}, {"step": "MoOCl2* + O* → MoO2Cl2*", "rev-vdW-DF2": [0.39, 0.67, 5.9, 7.2, 8.0], "r²SCAN+rVV10": [0.43, 0.68, 5.9, 7.1, 8.0], "optB88-vdW": [0.35, 0.64, 6.2, 7.4, 8.2], "RPBE": [0.39, 0.69, 5.8, 7.0, 7.9], "bonds_at_the_saddle": "Mo–O 2.46 Å", "log10_prefactor": 13.1}]}, {"dose": "Al(CH3)3", "sum": "4/3 Al(CH3)3(g) + O* → 4/3 Al* + CO(g) + 3/2 H2(g) + 3 CH3(g)", "steps": [{"step": "Al(CH3)3(g) → Al(CH3)3*", "times": "4/3", "rev-vdW-DF2": [-2.46, 0.0, 5.0, 4.9, 4.9], "r²SCAN+rVV10": [-2.84, 0.0, 5.0, 4.9, 4.9], "optB88-vdW": [-2.37, 0.0, 5.0, 4.9, 4.9], "RPBE": [-1.29, 0.0, 5.0, 4.9, 4.9]}, {"step": "Al(CH3)3* → Al(CH3)2* + CH3*", "times": "4/3", "note": "Its lowest proposed path had no saddle. Any further barrier is the height of a pose on that path over the lowest one.", "rev-vdW-DF2": [-0.74, 0.01, 12.8, 12.8, 12.9], "r²SCAN+rVV10": [-0.79, 0.0, 13.0, 13.1, 13.1], "optB88-vdW": [-0.7, 0.04, 12.4, 12.6, 12.6], "RPBE": [-0.83, 0.11, 11.7, 12.0, 12.1], "log10_prefactor": 12.9}, {"step": "Al(CH3)2* → Al(CH3)* + CH3*", "times": "4/3", "rev-vdW-DF2": [-0.67, 0.05, 12.5, 12.6, 12.7], "r²SCAN+rVV10": [-0.79, 0.06, 12.4, 12.5, 12.6], "optB88-vdW": [-0.62, 0.03, 12.7, 12.7, 12.8], "RPBE": [-0.58, 0.0, 13.0, 13.1, 13.1], "bonds_at_the_saddle": "Al–C 2.77 Å", "log10_prefactor": 13.1}, {"step": "Al(CH3)* → Al* + CH3*", "times": "4/3", "rev-vdW-DF2": [-0.48, 0.11, 11.6, 11.8, 11.9], "r²SCAN+rVV10": [-0.5, 0.14, 11.3, 11.5, 11.7], "optB88-vdW": [-0.46, 0.16, 11.1, 11.4, 11.6], "RPBE": [-0.43, 0.2, 10.7, 11.0, 11.2], "bonds_at_the_saddle": "Al–C 2.61 Å", "log10_prefactor": 12.8}, {"step": "CH3* → CH2* + H*", "rev-vdW-DF2": [-0.08, 0.7, 6.5, 7.5, 8.3], "r²SCAN+rVV10": [-0.16, 0.75, 6.0, 7.1, 8.0], "optB88-vdW": [-0.02, 0.82, 5.3, 6.5, 7.5], "RPBE": [0.04, 0.94, 4.0, 5.5, 6.5], "bonds_at_the_saddle": "C–H 1.53 Å", "log10_prefactor": 13.7}, {"step": "CH2* → CH* + H*", "rev-vdW-DF2": [-0.69, 0.33, 10.3, 10.7, 11.1], "r²SCAN+rVV10": [-0.7, 0.4, 9.5, 10.1, 10.5], "optB88-vdW": [-0.67, 0.41, 9.4, 10.0, 10.4], "RPBE": [-0.59, 0.48, 8.7, 9.4, 9.9], "bonds_at_the_saddle": "C–H 1.46 Å", "log10_prefactor": 13.6}, {"step": "CH3* → CH3(g)", "times": "3", "rev-vdW-DF2": [2.82, 2.82, -12.9, -7.9, -4.4], "r²SCAN+rVV10": [2.82, 2.82, -13.0, -8.0, -4.4], "optB88-vdW": [2.76, 2.76, -12.3, -7.4, -3.9], "RPBE": [2.34, 2.34, -7.9, -3.7, -0.8], "log10_prefactor": 16.9}, {"step": "CH* → C* + H*", "rev-vdW-DF2": [-0.18, 0.76, 6.0, 7.2, 8.1], "r²SCAN+rVV10": [-0.26, 0.78, 5.8, 7.1, 8.0], "optB88-vdW": [-0.19, 0.8, 5.6, 6.9, 7.9], "RPBE": [-0.2, 0.76, 6.0, 7.2, 8.1], "bonds_at_the_saddle": "C–H 1.55 Å", "log10_prefactor": 13.9}, {"step": "C* + O* → CO*", "rev-vdW-DF2": [1.35, 1.9, -6.9, -3.4, -0.9], "r²SCAN+rVV10": [1.5, 2.06, -8.6, -4.8, -2.1], "optB88-vdW": [1.36, 1.9, -6.9, -3.4, -0.9], "RPBE": [1.21, 1.83, -6.2, -2.8, -0.4], "bonds_at_the_saddle": "C–O 1.81 Å", "log10_prefactor": 13.3}, {"step": "CO* → CO(g)", "rev-vdW-DF2": [2.23, 2.23, -7.3, -3.2, -0.4], "r²SCAN+rVV10": [2.42, 2.42, -9.3, -4.9, -1.8], "optB88-vdW": [2.12, 2.12, -6.1, -2.3, 0.4], "RPBE": [1.59, 1.59, -0.5, 2.4, 4.4], "log10_prefactor": 16.4}, {"step": "2 H* → H2*", "times": "3/2", "rev-vdW-DF2": [1.09, 1.13, 1.6, 3.8, 5.3], "r²SCAN+rVV10": [1.22, 1.23, 0.1, 2.6, 4.3], "optB88-vdW": [1.1, 1.15, 1.4, 3.6, 5.1], "RPBE": [1.1, 1.13, 1.5, 3.7, 5.2], "bonds_at_the_saddle": "H–H 1.11 Å", "log10_prefactor": 13.7}, {"step": "H2* → H2(g)", "times": "3/2", "rev-vdW-DF2": [0.44, 0.44, 10.3, 11.0, 11.5], "r²SCAN+rVV10": [0.57, 0.57, 8.9, 9.9, 10.5], "optB88-vdW": [0.41, 0.41, 10.6, 11.3, 11.8], "RPBE": [0.27, 0.27, 12.1, 12.5, 12.8], "log10_prefactor": 14.9}]}]}, "competing_reactions": {"fastest_steps_of_each_reactant_and_ligand": {"MoOCl4*": [{"step": "MoOCl4* → MoOCl3* + Cl*", "note": "In DFT further bonds parted beyond its top.", "rev-vdW-DF2": [-1.63, 0.08, 12.0, 12.1, 12.2], "r²SCAN+rVV10": [-1.78, 0.06, 12.2, 12.3, 12.4], "optB88-vdW": [-1.64, 0.08, 12.0, 12.1, 12.2], "RPBE": [-1.75, 0.05, 12.2, 12.3, 12.4], "bonds_at_the_saddle": "Mo–Cl 2.98 Å", "log10_prefactor": 12.8}, {"step": "MoOCl4* + Al* → MoOCl3* + AlCl*", "note": "Its top isn't a converged saddle, but is held where a learned potential's was. In DFT further bonds parted beyond its top.", "rev-vdW-DF2": [-1.16, 0.26, 9.9, 10.3, 10.7], "r²SCAN+rVV10": [-1.29, 0.3, 9.4, 9.9, 10.3], "optB88-vdW": [-1.15, 0.23, 10.1, 10.5, 10.8], "RPBE": [-1.24, 0.28, 9.6, 10.1, 10.5], "log10_prefactor": 12.6}, {"step": "MoOCl4* → MoCl4* + O*", "note": "Its top isn't a converged saddle, but is held where a learned potential's was. In DFT further bonds parted beyond its top.", "rev-vdW-DF2": [-0.59, 0.28, 9.6, 10.1, 10.5], "r²SCAN+rVV10": [-0.71, 0.32, 9.2, 9.8, 10.2], "optB88-vdW": [-0.64, 0.26, 9.8, 10.2, 10.6], "RPBE": [-0.64, 0.18, 10.7, 11.0, 11.2], "log10_prefactor": 12.6}, {"step": "MoOCl4* → MoOCl4(g)", "rev-vdW-DF2": [6.87, 6.87, -54.7, -42.1, -33.3], "r²SCAN+rVV10": [7.59, 7.59, -62.4, -48.5, -38.7], "optB88-vdW": [6.79, 6.79, -53.9, -41.4, -32.7], "RPBE": [4.65, 4.65, -31.1, -22.6, -16.7], "log10_prefactor": 18.3}], "Al(CH3)3*": [{"step": "Al(CH3)3* → Al(CH3)2* + CH3*", "values": "as above"}, {"step": "Al(CH3)3* → Al(CH3)3(g)", "rev-vdW-DF2": [2.46, 2.46, -7.7, -3.2, -0.1], "r²SCAN+rVV10": [2.84, 2.84, -11.7, -6.5, -2.9], "optB88-vdW": [2.37, 2.37, -6.7, -2.4, 0.6], "RPBE": [1.29, 1.29, 4.8, 7.1, 8.7], "log10_prefactor": 18.4}], "CH3*": [{"step": "CH3* → CH2* + H*", "values": "as above"}, {"step": "CH3* + O* → CH2* + OH*", "rev-vdW-DF2": [0.7, 1.42, -1.2, 1.2, 3.0], "r²SCAN+rVV10": [0.69, 1.5, -2.1, 0.5, 2.3], "optB88-vdW": [0.76, 1.46, -1.7, 0.9, 2.6], "RPBE": [0.71, 1.33, -0.3, 2.0, 3.6], "bonds_at_the_saddle": "C–H 1.62 Å, H–O 1.19 Å", "log10_prefactor": 13.7}, {"step": "CH3* → CH3(g)", "values": "as above"}]}, "the_precursor_alone": {"about": "One dose and purge of the precursor on the clean face at 400 °C, in rev-vdW-DF2's simulation.", "gases_given_off_less_taken_up_per_nm2": {"MoOCl4(g)": -270, "MoOCl3(g)": 250, "Cl2(g)": 130, "MoCl4(g)": 17, "MoO2Cl2(g)": 0.084}, "left_on_each_nm2": {"O*": 19}, "doubt": "For its gases to leave at 400 °C, the model's crowding has to weaken their binding: MoOCl3's by at least 3.7 eV, Cl2's by at least 4.3 eV and MoCl4's by at least 3.4 eV. On a real face they may stay, or react in another way.", "one_of_its_routes": "MoOCl4(g) → MoOCl3(g) + 1/2 Cl2(g)", "steps": [{"step": "MoOCl4(g) → MoOCl4*", "values": "as above"}, {"step": "MoOCl4* → MoOCl3* + Cl*, with no saddle by assumption", "values": "as above"}, {"step": "MoOCl3* → MoOCl3(g)", "rev-vdW-DF2": [6.45, 6.45, -48.6, -36.8, -28.6], "r²SCAN+rVV10": [6.96, 6.96, -54.1, -41.3, -32.4], "optB88-vdW": [6.35, 6.35, -47.6, -36.0, -27.8], "RPBE": [4.37, 4.37, -26.4, -18.5, -13.0], "log10_prefactor": 19.9}, {"step": "2 Cl* → Cl2(g)", "times": "1/2", "note": "No minimum was found for Cl2*, whose pieces stand for it.", "rev-vdW-DF2": [6.57, 6.57, -53.7, -41.7, -33.2], "r²SCAN+rVV10": [7.18, 7.18, -60.2, -47.0, -37.8], "optB88-vdW": [6.62, 6.62, -54.3, -42.1, -33.6], "RPBE": [5.96, 5.96, -47.2, -36.3, -28.6], "log10_prefactor": 16.1}]}, "by_thermodynamics": {"about": "Each reactant's most favourable overall reaction by itself or with the film, whatever its rate, among the calculated solids and this network's gases, by rev-vdW-DF2's free energy at 300 °C.", "MoOCl4": {"reaction": "3/2 Mo(s) + MoOCl4(g) → 2 MoCl2(s) + 1/2 MoO2(s)", "electronic energy, and free energy at 200, 300 and 400 °C with each gas at 1 bar, in eV": {"rev-vdW-DF2": [-2.94, -1.76, -1.53, -1.3], "r²SCAN+rVV10": [-3.42, -2.24, -2.01, -1.78], "optB88-vdW": [-3.24, -2.06, -1.83, -1.6], "RPBE": [-1.34, -0.16, 0.08, 0.31]}, "agreement": "The functionals disagree on the sign at 300 °C, where they differ by up to 2.09 eV, or 153% of its mean size."}, "Al(CH3)3": {"reaction": "9 Mo(s) + Al(CH3)3(g) → Mo3Al(s) + 3 Mo2C(s) + 9/2 H2(g)", "electronic energy, and free energy at 200, 300 and 400 °C with each gas at 1 bar, in eV": {"rev-vdW-DF2": [-1.52, -3.78, -4.08, -4.39], "r²SCAN+rVV10": [-1.05, -3.31, -3.6, -3.91], "optB88-vdW": [-1.21, -3.47, -3.77, -4.08], "RPBE": [-0.38, -2.64, -2.94, -3.25]}, "agreement": "The functionals agree on the sign at 300 °C, where they differ by up to 1.14 eV, or 32% of its mean size."}}, "decomposition_in_the_gas": {"method": "Single points in Gaussian bases in our DFT code, on PBE0-D3(BJ) structures, for the single steps that a search with the learned potential OrbMol-v2 found likeliest. Saddles have transition-state theory's rates, and bonds that break without one a ceiling, from rejoining at every collision. The rates are for 10 Pa of the vapour in 100 Pa of N2, and are forward ones alone, so less is lost where the products rejoin. Surfaces, chains and routes of several steps aren't counted, and can be far faster. Against 5 measured rates of silanes' and aluminium alkyls' eliminations at high pressure, the rates were off by a mean factor of 18.1 in ωB97M-V, 19.8 in PBE0-D3(BJ) and 86.0 in r²SCAN-D4. As free-energy barriers, in ωB97M-V, 8 differences between them of over 0.2 eV (0.68 on average) were 29% off, and 100% had the right sign. So ωB97M-V missed our pass mark (tenfold, with differences under 50% off and 85% right in sign). No transition metal's rate was checked, nor the slowing at low pressure. These rates aren't in the simulation.", "MoOCl4": {"fastest_at_400_°C": "MoOCl4 → MoOCl3 + Cl", "log10 of a ceiling on the calculated channels' forward rate per second at 200, 300 and 400 °C": {"ωB97M-V": [-3.8, -0.9, 1.0], "PBE0-D3(BJ)": [-5.6, -2.3, -0.1], "r²SCAN-D4": [-8.2, -4.3, -1.8], "ωB97M(2)": [-5.7, -2.4, -0.2], "CCSD(T)": [-4.7, -1.6, 0.4]}}, "Al(CH3)3": {"fastest_at_400_°C": "Al(CH3)3 → Al(CH3)2 + CH3", "log10 of a ceiling on the calculated channels' forward rate per second at 200, 300 and 400 °C": {"ωB97M-V": [-21.6, -14.8, -9.9], "PBE0-D3(BJ)": [-18.9, -12.6, -8.1], "r²SCAN-D4": [-17.6, -11.4, -7.1], "ωB97M(2)": [-21.1, -14.3, -9.6], "CCSD(T)": [-20.3, -13.7, -9.0]}}}}, "simulated_growth": {"about": "Simulated every 25 °C. Growth is the metal's atoms a nm² in the last cycle, and counts from 0.15. It's unlimited, as in chemical vapour deposition, if it's over 30 or if a dose of the precursor by itself still deposits over a quarter as much after 200 to 1,900 s of it, on the shared steps, which lack any traps or routes that this cycle's add. That deposit may then still be changing, by tenfold or more. What one reactant deposits otherwise is named at about that share, and etching is a net loss of the metal. Such rates assume an endless supply of gas. Self-limited growth needn't be saturated, since the cycle may clear the residues that stop a reactant by itself. A window is where growth is self-limited, the metal's share of the deposit is within 9 at.% of the film's, the precursor doesn't go on depositing with its residues, and no foreign solid is named. One is named only if it's favoured at the end of every dose (in unlimited growth, of the precursor's), among the elements and the incomplete set of compounds, nearly all binary, that were calculated. The face also has to hold over one atom a nm² of each of its foreign elements, even if only in whole ligands, so a solid may be favoured within a window too. Of several, the one that gains most for each of its atoms is named, though another may be more stable. Where the cycles swing, and no solid passes that test in all of them, one that passes it in over half of them is named. Wherever growth passed those tests as self-limited, up to five cycles were also run with the precursor's dose 100 times as long, and likewise with that of any co-reactant with Al or Zn. The precursor's part of a deposit is its metal, and that co-reactant's is all the rest. Unless that part was then under 4.5 atoms a nm², or under 7.5 times the usual growth, whole runs followed with the dose 10 and 100 times as long, and one that swings gives its mean. A rise from one length to the next is steep if each usual dose's length adds over 0.15 atoms a nm², and over a quarter of the usual growth. Growth doesn't count as self-limited where that part passes 45 atoms a nm² (80 for the precursor on a metal, with a co-reactant of Si or B, or with one of Al or Zn where the precursor alone deposits under 0.15) with or after a steep rise, even if it then levels off. Where the hundredfold dose gave under 45, but over 13.5 and over 22.5 times the usual growth, a dose 1,000 times as long was run too, which counts only if its own rise is steep. All those runs start from the clean face, which a longer dose can poison sooner, so a rise can be missed. The amounts are given up to 400 °C, and not for the further runs. All four functionals put every checked deposition from a halide, a carbonyl or RuO4 too far uphill, by about half of its enthalpy's mean size, so a lack of growth, or etching, may be false even where they agree.", "doubt": "In the model all sites are alike, and each fragment and top has the best place that was found, so on this face every site can act as the step's edge, and the terraces have no paths of their own. MoO3 leaves as fast as its vapour pressure in the model allows at 650 °C in rev-vdW-DF2. That rate is an upper bound, and the pressure can be several powers of ten off, so any etching, onset or end of growth there is unsure. At 300 °C in rev-vdW-DF2 the cycles don't settle, but swing, and their mean is given. Such swings need the model's uniform layer, and may not be real. Up to 400 °C the film is etched as MoOCl3 in only some functionals (325 to 400 °C in RPBE), so that may be their error. Near or below the simulated amounts of C* and O*, DFT's layers rebuild the face or react, so their saturation is unsure, and a real face may go on reacting. Whether rev-vdW-DF2 has a window rests on which adsorbates are assumed to crowd each other.", "rev-vdW-DF2": {"outcomes": {"50 to 250 °C": "no growth of Mo, with solid C favoured", "275 °C": "no growth of Mo, with solid MoO2 favoured", "300 to 575 °C": "self-limited growth", "600 to 650 °C": "growth; the deposit rises steeply with a longer dose of Al(CH3)3, to several layers"}, "°C": [100, 150, 200, 250, 300, 350, 400], "Mo in a cycle": [0, 0, 0, 0.076, 0.22, 3.6, 0.72], "Mo from the precursor alone": [0, 0, 0, 0, 0, 0, 0], "where_the_layer_swings_from_cycle_to_cycle_so_that_the_last_ones'_mean_is_given": "150 to 175 and 300 °C", "at_275_°C_where_the_cycles_give_no_growth": {"left_on_each_nm2": {"AlO*": 5.5, "C*": 5.1, "C2*": 2.5, "Al*": 2.3}, "most_limiting_step": "MoOCl3* → MoOCl3(g), in the dose and purge of MoOCl4. Its barrier on the bare face is 6.45 eV. Made ten times faster both ways, it raises the growth a few cycles later from 0.00042 to 0.015, the most of 35 tried that pile up no residue. Over the last 20 of 200 more cycles the mean growth is 0.033 with that haste, and 0.00042 without."}}, "r²SCAN+rVV10": {"outcomes": {"50 to 450 °C": "no growth of Mo, with solid MoO2 favoured", "475 to 625 °C": "no growth of Mo, with solid MoO2 favoured; the co-reactant by itself, from the clean face, goes on depositing its own metal", "650 °C": "no growth of Mo, with solid Al2O3 favoured; the co-reactant by itself, from the clean face, goes on depositing its own metal"}, "°C": [100, 150, 200, 250, 300, 350, 400], "Mo in a cycle": [0, 0, 0, 0, 0, 0, 0], "Mo from the precursor alone": [0, 0, 0, 0, 0, 0, 0], "at_400_°C_where_the_cycles_give_no_growth": {"left_on_each_nm2": {"O*": 22, "Al(CH3)3*": 1.9}}}, "optB88-vdW": {"outcomes": {"50 to 150 °C": "no growth of Mo, with solid C favoured", "175 to 375 °C": "no growth of Mo, with solid MoO2 favoured", "400 to 450 °C": "no growth of Mo, with solid Al2O3 favoured", "475 to 650 °C": "no growth of Mo, with solid Al2O3 favoured; the co-reactant by itself, from the clean face, goes on depositing its own metal"}, "°C": [100, 150, 200, 250, 300, 350, 400], "Mo in a cycle": [0, 0, 0, 0, 0, 0, 0], "Mo from the precursor alone": [0, 0, 0, 0, 0, 0, 0], "at_400_°C_where_the_cycles_give_no_growth": {"left_on_each_nm2": {"O*": 22, "AlO*": 5.4}}}, "RPBE": {"outcomes": {"50 to 200 °C": "no growth of Mo, with solid C favoured", "225 to 275 °C": "self-limited growth, with solid C favoured", "300 °C": "self-limited growth, with solid Al2O3 favoured", "325 °C": "etching, with solid Al2O3 favoured", "350 °C": "etching", "375 to 650 °C": "etching; the co-reactant by itself, from the clean face, goes on depositing its own metal"}, "°C": [100, 150, 200, 250, 300, 350, 400], "Mo in a cycle": [0, -0.031, 0.11, 2.1, 5.3, -1.6, -62], "Mo from the precursor alone": [0, 0, 0, 0, 0, -33000, -32000], "atoms from Al(CH3)3 alone, in one dose after a long exposure of the clean face": [0, 0, 0, 0, 0.025, 0.092, 0.3], "at_200_°C_where_the_cycles_give_no_growth": {"left_on_each_nm2": {"C*": 6.9, "Al*": 5.6, "AlO*": 4.3, "C2*": 1.8}, "most_limiting_step": "CH3* → CH3(g), in the dose and purge of Al(CH3)3. Its barrier on the bare face is 2.34 eV. Made ten times faster both ways, it raises the growth a few cycles later from 0.11 to 0.57, the most of 42 tried that pile up no residue. Over the last 20 of 200 more cycles the mean growth is 0.58 with that haste, and 0.11 without."}}, "rev-vdW-DF2, if every adsorbate crowds every other": {"50 to 100 °C": "no growth of Mo, with solid MoCl2 favoured", "125 to 650 °C": "no growth of Mo, with solid MoO2 favoured"}, "rev-vdW-DF2, if a metal atom can join or leave the film with one halogen, as at a kink": {"50 to 250 °C": "no growth of Mo, with solid C favoured", "275 °C": "no growth of Mo, with solid MoO2 favoured", "300 to 575 °C": "self-limited growth", "600 to 650 °C": "growth; the deposit rises steeply with a longer dose of Al(CH3)3, to several layers"}}, "one_simulated_cycle": {"about": "Cycle 7 of rev-vdW-DF2's simulation at 350 °C, on each nm². Only the largest amounts are given.", "doses": [{"dose": "MoOCl4", "gases_given_off_less_taken_up": {"MoOCl4(g)": -320, "MoOCl3(g)": 280, "Cl2(g)": 140, "MoCl4(g)": 27, "MoO2Cl2(g)": 10, "CO(g)": 9.7, "AlCl3(g)": 9.1}, "left_after_its_purge": {"O*": 18, "AlCl3*": 3.1}}, {"dose": "Al(CH3)3", "gases_given_off_less_taken_up": {"H2(g)": 31, "Al(CH3)3(g)": -18, "CH3(g)": 16, "CO(g)": 11, "Al(CH3)2Cl(g)": 8.4, "Al(CH3)Cl2(g)": 0.5, "CH4(g)": 0.052}, "left_after_its_purge": {"Al*": 6.7, "AlO*": 5.5, "C*": 3.7, "C2*": 3.0, "O*": 1.4}}]}, "simulated_window_up_to_400_°C": {"rev-vdW-DF2": "300 to 400 °C", "r²SCAN+rVV10": "none", "optB88-vdW": "none", "RPBE": "none", "agreement": "The functionals disagree on whether there is one.", "rev-vdW-DF2, if every adsorbate crowds every other": "none", "rev-vdW-DF2, if the steps whose tops weren't found have no barrier": "300 to 400 °C", "rev-vdW-DF2, if a metal atom can join or leave the film with one halogen, as at a kink": "300 to 400 °C", "caveat": "Within rev-vdW-DF2's window, a long dose of the precursor by itself favours solid MoO2. It might go on decomposing on that solid, which the model can't show, so a real window may end far lower.", "solids_within_a_cycle": "At 350 °C rev-vdW-DF2 favours solid MoO2 after MoOCl4, by 0.39 eV an atom; and Al2O3 after Al(CH3)3, by 0.78 eV an atom. The model keeps such atoms on top, for another dose to remove, so a real film may be less pure, or that solid.", "self-limited growth, without the window's other conditions": {"rev-vdW-DF2": "300 to 400 °C", "r²SCAN+rVV10": "none", "optB88-vdW": "none", "RPBE": "225 to 300 °C"}}}